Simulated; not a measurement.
{"formula": "Hf2Ti3In2", "space_group": "C2/m", "property": "magnetic ground state among collinear orders", "method": {"name": "r²SCAN", "program": "dft", "known_error": "On metals with no moment on V to Ni or in an f shell in our tests, it told rightly whether a magnet has a net moment or is an antiferromagnet in 4 of 7, gave moments to 7 of 18 that have no magnetic order, and made weak magnets' moments several times too large. Its competing phases and elements may have used any of our builds. Put on one zero, their energies agreed within 0.13 meV per atom in nine of ten, but about one magnetic run in fifty ended in another state."}, "notes": ["The moments are spins alone, and a site's is that within a sphere whose radius is about 0.4 of its atom's shortest bond.", "A label such as Ti1 counts that element's sites, in the structure's order.", "The values with spin–orbit coupling rest on a further run, with no atom moved and the spins started along c. All the others leave it out.", "r²SCAN can give a metal moments that are too large, or that the real one lacks, and can choose the wrong order."], "caution": "Some of these results are doubtful; see the notes after them.", "structure": {"cell": {"a": 11.133, "b": 3.512, "c": 7.335, "beta": 102.66}, "sites": [["Hf", "4i", 0.4189, 0, 0.2793], ["Ti", "2a", 0, 0, 0], ["Ti", "4i", 0.2916, 0, 0.8768], ["In", "4i", 0.1464, 0, 0.4117]], "relaxed_in": "r²SCAN", "starting_structure": "a calculated one from the Alexandria database"}, "values": {"magnetic_order": "antiferromagnetic", "kind_of_order_is_decided_in_this_method": true, "net_moment_μB_per_formula_unit": 0.0, "site_moments_μB": {"Ti1": [1.13, -1.13], "Ti2": [0.7, -0.7]}, "with_spin_orbit": {"sizes_of_spin_moments_μB": {"Ti": {"from": 0.69, "to": 1.12}}}, "without_it_on_the_same_k_points": {"sizes_of_spin_moments_μB": {"Ti": {"from": 0.7, "to": 1.13}}}, "list_of_orders": [{"order": "the ground state's order (spins opposed in all of the Ti2–Ti2 pairs at 2.76 Å, none of the Ti1–Ti1 pairs at 3.41 Å, none of the Ti2–Ti2 pairs at 5.78 Å and all of the Ti1–Ti1 pairs at 7.41 Å)", "energy_meV_per_magnetic_atom": -15.8}, {"order": "spins opposed in all of the Ti1–Ti1 pairs at 3.41 Å and all at 7.41 Å (1.3 μB on only 1/3 of the Ti)", "energy_meV_per_magnetic_atom": -10.7}, {"order": "spins opposed in all of the Ti2–Ti2 pairs at 2.76 Å, none of the Ti1–Ti1 pairs at 3.41 Å, all of the Ti2–Ti2 pairs at 5.78 Å and none of the Ti1–Ti1 pairs at 7.41 Å", "energy_meV_per_magnetic_atom": -8.8}, {"order": "parallel spins (0.5 to 1.0 μB on Ti)", "energy_meV_per_magnetic_atom": 0}]}, "ground_state": {"method": "r²SCAN", "program": "dft", "energy_above_hull_meV_per_atom": 62}, "notes_on_the_results": {"notes": ["By their coarse meshes of k-points, the list's energies can be several meV off.", "Spins are opposed in all of the Ti2–Ti2 pairs at 2.82 Å and in none of the Ti1–Ti2 pairs at 2.89 Å.", "This is the lowest state found from 14 collinear starts. The list's distances and energies, per Ti, are from rougher runs with fewer k-points, on the structure relaxed from parallel spins. With the two compared states relaxed and with the full k-points, this state lies 23 meV per Ti below parallel spins. The list leaves out further states, from −6.2 up."]}}